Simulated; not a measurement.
{"formula": "Sr2Mg4Sn3Bi", "space_group": "P-4m2", "property": "plasma frequency and Fermi velocity", "method": {"name": "r²SCAN", "program": "The DFT code and BoltzTraP2 26.3.1", "known_error": "In our tests on 28 metals, its plasma frequencies missed the measured ones by 13% in the median and were mostly too high, most of all in the magnets Fe and FeSn, at 1.7 and 2.6 times the measured."}, "notes": ["BoltzTraP2 interpolated the bands from 1176 irreducible k-points. The sums over the Fermi surface are at 300 K, without spin–orbit coupling. The plasma frequency is Drude's, unscreened. All electrons are taken to have one mean free path λ, which isn't calculated. Correlations that make electrons heavier are left out."], "structure": {"cell": {"a": 4.905, "c": 11.948}, "sites": [["Sr", "2g", 0, 0.5, 0.2508], ["Mg", "1a", 0, 0, 0], ["Mg", "1b", 0.5, 0.5, 0], ["Mg", "2g", 0, 0.5, 0.6349], ["Sn", "1c", 0.5, 0.5, 0.5], ["Sn", "2g", 0, 0.5, 0.8642], ["Bi", "1d", 0, 0, 0.5]], "relaxed_in": "r²SCAN", "starting_structure": "a calculated one from the Alexandria database"}, "values": {"plasma_frequency_eV": 4.18, "rms_fermi_velocity_1e5_m_per_s": 14.0, "resistivity_times_mean_free_path_1e-16_ohm_m2": 40.7, "lowest_plasma_frequency_eV": 0.25, "highest_plasma_frequency_eV": 5.12, "resistivity_times_mean_free_path_along_best_axis_1e-16_ohm_m2": 27.2, "resistivity_times_mean_free_path_along_worst_axis_1e-16_ohm_m2": null}, "ground_state": {"method": "r²SCAN", "program": "dft", "energy_above_hull_meV_per_atom": 75, "magnetic_order": "none"}, "notes_on_the_results": {"notes": ["The plasma frequency is 5.12 eV in the ab plane and 0.25 along c, with a root mean square of 4.18. On their own k-mesh, these sums have 0.098 states per eV and atom at the Fermi level.", "The resistivity times λ is 27.2 × 10⁻¹⁶ Ω m² in the ab plane and 6200 along c, with a harmonic mean of 40.7. A product of over 999 isn't given as a value, since it is only rough, and the k-mesh's noise can make it far too low."]}, "run_times": {"this_property": ["r²SCAN single point with band energies (10 atoms, 192 k-points, bands at 40 k-points): 29 s on 4 vCPUs (AMD EPYC).", "r²SCAN single point with band energies, 8 runs (10 atoms, 192 k-points): from 17 s (bands at 84 k-points) to 54 s (bands at 1,176 k-points) on 16 vCPUs (AMD EPYC), summing to 4.1 min.", "BoltzTraP2, band interpolation and Boltzmann transport, 5 runs (10 atoms, 5 bands): from 7 s (40 irreducible k-points) to 12 s (1,176 irreducible k-points) on 4 vCPUs, summing to 43 s.", "Together these used 70 vCPU-minutes."]}}